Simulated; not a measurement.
{"formula": "ScRhBi2", "space_group": "P4/nmm", "property": "orbital make-up of the electronic states", "method": {"name": "r²SCAN, with Löwdin's projections of the states", "program": "our DFT code", "known_error": "In our tests on 61 crystals, our DFT code and VASP agreed within 0.05 eV on a centre and 1 point on a share nine times in ten, but another choice of orbitals often changes a share by 10 to 60% of itself, and typically moves a centre by 0.1 eV, or by 0.3 for an early metal's d and 0.7 for a metal's p."}, "notes": ["Our DFT code projects the states on free atoms' orbitals, made orthogonal by Löwdin's method, and our own script averages over energy, so counts and shares are approximate.", "A shell's centre is the mean energy of the middle 80% of its filled states, over all its element's atoms, and its marks are the means around their 10% and 90% points. Its count includes its share of the bonds, so a formally empty shell has one too.", "Energies are from the Fermi level, and states are counted down to −12 eV, or −17 for Sc 3d, Bi 6s and Bi 6p. A shell may have gaps between its marks, so its centre is a mean and needn't be a level. Weight in a distant band can pull a mark far out, and the centre too.", "Densities of states are of both spins, and are converged to about 5%, except beside narrow peaks and in dips. Those at the Fermi level are averaged over about 0.1 eV, so beside a steep edge they take in its tail.", "The rest of the states lies in shells that aren't named, such as most elements' outer s, or in no orbital, as between the atoms. Most metals' empty p shells aren't projected on, so their neighbours' counts and shares take in part of that weight.", "The d shell of Sc is wide enough to take in part of the neighbours' states, so its weight in the filled states and at the Fermi level can be too high.", "These states are calculated without spin–orbit coupling, which would split Bi 6p."], "caution": "The crystal's structure or ground state is in some doubt; see the notes after the results.", "values": {"filled_shells": {"Sc 3d": {"electrons_per_atom": 1.8, "centre_eV": -2.18, "lower_mark_eV": -6.0, "upper_mark_eV": -0.3}, "Rh 4d": {"electrons_per_atom": 8.5, "centre_eV": -2.67, "lower_mark_eV": -4.4, "upper_mark_eV": -1.1}, "Bi 6s": {"electrons_per_atom": 1.8, "centre_eV": -11.29, "lower_mark_eV": -12.8, "upper_mark_eV": -5.6}, "Bi 6p": {"electrons_per_atom": 3.4, "centre_eV": -3.38, "lower_mark_eV": -6.2, "upper_mark_eV": -0.9}}, "states_at_the_fermi_level_per_eV_per_atom": 0.52, "mean_states_per_eV_per_atom_in_ranges_from_the_fermi_level": {"−1.5 to 0 eV": 0.54, "−0.3 to 0 eV": 0.63, "0 to 0.3 eV": 0.67, "0 to 1.5 eV": 0.71}, "shares_at_the_fermi_level_percent": {"Rh 4d": 35, "Bi 6p": 31, "Sc 3d": 26, "Bi 6s": 3, "the rest": 5}, "states_at_the_fermi_level_per_eV_per_atom_of_its_element": {"Sc 3d": 0.54, "Rh 4d": 0.72, "Bi 6s": 0.027, "Bi 6p": 0.32}}, "structure": {"origin_choice": 2, "cell": {"a": 4.492, "c": 9.144}, "sites": [["Sc", "2c", 0.25, 0.25, 0.2098], ["Rh", "2a", 0.75, 0.25, 0], ["Bi", "2b", 0.75, 0.25, 0.5], ["Bi", "2c", 0.25, 0.25, 0.823]], "relaxed_in": "r²SCAN", "starting_structure": "a calculated one from the Alexandria database"}, "ground_state": {"method": "r²SCAN", "program": "our DFT code", "energy_above_hull_meV_per_atom": 136, "magnetic_order": "antiferromagnetic", "kind_of_order_is_decided_in_this_method": false}, "notes_on_the_results": {"notes": ["Within 1.5 eV of the Fermi level the density of states, per eV and atom and averaged over about 0.1 eV, is highest (1.44) at the upper end of that range. Within 1.5 eV of the Fermi level it is lowest (0.41) at +0.95 eV.", "The remaining notes are on the crystal's structure and ground state.", "The magnetic order is undecided, since the lowest states are too close to rank with confidence. DFT often gives a metal weak moments that the real one lacks, so this one's may not be real."]}, "run_times": {"this_property": ["Our DFT code, r²SCAN single point with density of states (16 atoms, 6×6×6 k-mesh, 11×11×11 k-mesh for the density of states, spin-polarised): 1.9 min on 16 vCPUs (AMD EPYC)."]}}